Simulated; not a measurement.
{"material": "amorphous SiO₂/largely crystalline HfO₂ with an oxide layer of 75% Sn and 25% W", "family": "dipole layers between amorphous silica and largely crystalline hafnia", "design": {"dopant": "Sn", "codopant": "W", "share": 25}, "added_cations_1e14_per_cm2": {"Sn": 5.44, "W": 1.81}, "method": "Learned potentials made this structure. NEP89 quenched the two films, and PET-MAD relaxed them, and then, with every mass set to 25 u, melted the middle of the stack at 5000 K, held it at 3200 K for 4.5 ps, cooled it to 1400 K in 9 ps and then to 100 K, and relaxed it. r²SCAN at 500 eV (PAW, Γ point, dipole correction) then relaxed it for up to 12 steps, towards 0.12 eV/Å. Atoms tagged 0 stayed where the potentials put them, and those tagged 2 moved as one body. The undoped stacks' and crystalline oxides' values were calculated beforehand in the DFT code, with the same PAW files. A threshold shift is the vacuum step of a blank, which is the same stack with a layer of HfO₂, less this stack's.", "check_against_measurements": "This method missed its check: for six elements, differences between mean shifts were 0.32 V off, where 0.25 was allowed and predicting no change gives 0.44. That supports a large change's direction, and not its size. The other quantities are unchecked. No measured shift was compared for Sn. No measured shift was compared for W.", "limits": "There is no silicon channel, gate metal or fixed charge, and the layer was put at the interface by hand. The potentials have no explicit long-range electrostatics. PET-MAD's energies favour large dipoles more than r²SCAN's do, so it probably exaggerates differences between layers. The slab's free faces can set its gap. The melt's height is fixed by an assumed volume for each oxide, which the added thickness mostly repeats.", "note": "This is one small glass. Its step scatters from glass to glass by 0.6 to 1.2 V, depending on the layer, so only the mean of many is a prediction. A state's shares are as the DFT code divides it among the atoms, and another division would give other shares.", "zero_of_the_shifts": "The blank only adds HfO₂ to HfO₂, which should shift nothing, yet its vacuum step lies 0.26 ± 0.05 V from that of the stack with no layer, for an unknown cause. So the zero of these shifts is unsure by about that much, and those from the blank were mostly more negative than the measured ones. This layer's mean shift is negative from the blank and positive from the stack with no layer, so the calculation doesn't show which way it moves a threshold.", "threshold_shift_of_all_cells_V": {"mean": -0.111, "standard_error": 0.076, "cells": 116, "mean_from_the_stack_with_no_layer": 0.153}, "r2SCAN": {"vacuum_step_hafnia_less_silica_eV": -1.709, "slab_gap_eV": 2.675, "highest_filled_state_shares": {"Si": 0.01, "O": 0.96, "Hf": 0.01, "Sn": 0.02, "W": 0.0}, "lowest_empty_state_shares": {"Si": 0.01, "O": 0.42, "Hf": 0.04, "Sn": 0.07, "W": 0.47}, "threshold_shift_V": 0.236, "largest_force_left_eV_per_angstrom": 0.1, "dopants": {"Sn": {"effective_coordination_number": 5.3, "oxygen_bond_angstrom": 2.053, "share_of_its_oxygens_on_Si": 0.32, "share_of_its_oxygens_on_Hf": 0.59}, "W": {"effective_coordination_number": 4.54, "oxygen_bond_angstrom": 1.833, "share_of_its_oxygens_on_Si": 0.2, "share_of_its_oxygens_on_Hf": 0.6}}, "Si_O_Si_bridges": 41, "oxygens_on_one_Si": 14, "O_O_bonds": 0}, "structure_from_the_learned_potentials": {"cell_angstrom": [10.5, 10.5, 30.0], "elements": "Si Si O O O O O Si O O Si O O O Si O O O Si O O Si Si O O O O Si O O O O Si O Si O Si O Si O O O O O Si O Si Si Si O O Si Si O O O O O O Si O O O O O Si O Si Si O Si O O O O Hf O Hf Hf Hf O O O O O O Hf Hf Hf O O O Hf Hf Hf O O O O O Hf O O O O Hf Hf O O Hf O Hf O O O Hf Hf O O O Hf Hf O O Hf O Hf Hf O Hf O Hf O O O O O O O O O O O O O O O O O Sn W O O Sn O O O W Sn O O O O Sn O Sn O O O Sn", "tags": "00011101010000001100100100011011000111101101111110000000010110110001011022212212211211211212211211212222111122221212121212111122212211111111222211111111111111111111111111", "positions_angstrom": [[7.484, 8.54, 6.358], [7.099, 0.85, 6.346], [1.597, 6.34, 6.015], [5.977, 2.004, 11.791], [5.685, 4.871, 12.524], [8.414, 9.459, 11.646], [4.735, 9.194, 9.024], [1.595, 7.819, 11.145], [6.748, 2.186, 5.48], [0.033, 0.516, 11.186], [2.865, 2.581, 6.483], [6.34, 3.605, 7.59], [8.898, 7.745, 6.404], [1.711, 3.65, 6.046], [1.023, 4.974, 6.657], [5.766, 0.5, 7.246], [2.26, 5.923, 14.697], [6.81, 7.045, 11.722], [5.43, 6.338, 6.121], [4.28, 2.982, 5.842], [8.279, 4.907, 12.116], [6.027, 9.98, 8.496], [9.657, 0.68, 8.176], [10.019, 2.98, 11.563], [5.428, 6.012, 7.736], [2.886, 7.628, 7.972], [1.308, 4.886, 8.259], [9.268, 7.723, 15.414], [1.722, 6.435, 10.326], [9.919, 5.189, 6.465], [6.599, 0.305, 9.765], [0.422, 5.159, 12.749], [6.574, 5.019, 8.373], [10.076, 2.051, 8.971], [5.82, 3.424, 6.049], [1.757, 2.244, 10.346], [5.52, 0.757, 10.888], [3.659, 1.639, 13.202], [1.054, 6.354, 13.654], [6.456, 7.503, 5.691], [4.13, 1.124, 10.109], [9.998, 5.142, 10.218], [7.07, 8.876, 7.906], [1.78, 7.479, 12.723], [6.833, 5.44, 11.541], [6.574, 4.939, 9.99], [9.795, 4.565, 11.708], [3.439, 9.929, 16.618], [9.7, 9.703, 10.751], [3.097, 2.569, 8.082], [2.08, 8.963, 5.886], [1.762, 10.338, 6.716], [2.645, 7.499, 6.367], [8.332, 1.097, 7.366], [2.472, 10.2, 8.16], [7.482, 9.965, 5.546], [10.321, 6.966, 8.416], [2.656, 8.803, 10.437], [4.007, 6.961, 5.678], [0.611, 5.868, 9.324], [3.819, 0.574, 17.727], [2.395, 1.121, 5.962], [9.388, 9.946, 9.179], [3.831, 3.672, 10.543], [0.201, 0.15, 7.046], [9.241, 6.435, 7.294], [7.943, 5.784, 7.986], [0.201, 1.971, 10.506], [3.154, 8.936, 8.894], [0.109, 8.387, 10.959], [3.215, 2.425, 9.702], [5.884, 4.93, 5.393], [5.5, 4.216, 22.59], [5.502, 7.717, 22.583], [8.028, 0.723, 22.784], [10.332, 7.897, 20.493], [8.025, 7.721, 22.781], [4.243, 0.716, 24.167], [5.55, 0.801, 20.484], [9.493, 4.219, 24.179], [2.773, 7.713, 22.774], [4.258, 5.62, 20.059], [1.815, 4.127, 18.989], [0.253, 0.729, 22.586], [10.33, 6.896, 14.534], [1.481, 5.891, 20.969], [4.245, 4.214, 24.173], [7.904, 2.628, 18.605], [2.531, 9.548, 19.297], [5.533, 2.468, 24.547], [9.171, 4.236, 17.938], [0.249, 4.217, 22.596], [9.494, 7.72, 24.168], [6.197, 8.042, 16.135], [0.389, 4.101, 20.48], [3.094, 2.462, 24.602], [1.265, 9.557, 20.929], [5.205, 6.091, 15.623], [0.285, 9.471, 24.53], [1.505, 0.923, 19.011], [1.662, 9.467, 23.063], [0.251, 7.715, 22.586], [2.777, 0.72, 22.777], [3.095, 9.464, 24.588], [9.692, 5.815, 19.946], [0.014, 0.834, 20.398], [5.61, 4.206, 20.422], [3.781, 3.906, 14.295], [8.344, 5.974, 24.601], [9.497, 0.72, 24.171], [5.504, 0.727, 22.588], [1.658, 2.467, 23.076], [1.286, 7.831, 19.17], [5.533, 9.468, 24.535], [4.358, 2.555, 19.728], [6.91, 5.969, 23.073], [2.825, 2.383, 18.429], [8.025, 4.22, 22.793], [1.365, 2.423, 21.034], [3.095, 5.969, 24.599], [5.597, 7.602, 20.289], [6.912, 9.471, 23.071], [9.487, 2.599, 20.05], [7.286, 9.696, 16.66], [7.048, 8.687, 12.772], [6.694, 2.489, 20.997], [4.242, 7.714, 24.163], [1.657, 5.964, 23.075], [8.346, 9.47, 24.599], [2.558, 6.204, 19.229], [0.284, 5.971, 24.547], [6.909, 2.47, 23.078], [3.873, 10.358, 20.42], [6.472, 8.03, 18.503], [3.767, 7.922, 19.455], [1.772, 1.838, 16.468], [6.671, 5.993, 20.943], [4.44, 8.692, 16.73], [6.475, 9.398, 20.873], [6.666, 4.103, 18.805], [8.346, 2.469, 24.607], [5.533, 5.968, 24.539], [0.285, 2.466, 24.55], [2.774, 4.216, 22.79], [0.46, 6.127, 17.412], [6.962, 0.766, 19.005], [5.369, 9.946, 11.92], [1.935, 9.502, 17.149], [7.939, 8.016, 14.511], [7.67, 0.874, 15.512], [3.651, 5.259, 15.747], [9.648, 0.97, 15.245], [8.403, 6.754, 16.53], [3.407, 2.1, 15.244], [7.102, 0.175, 13.771], [3.262, 10.443, 15.076], [3.668, 3.586, 16.756], [9.381, 6.004, 18.028], [4.558, 3.302, 12.355], [9.246, 9.654, 20.485], [7.648, 2.362, 16.726], [9.974, 8.895, 16.197], [9.574, 0.407, 18.272], [0.3, 0.219, 16.635], [5.508, 8.694, 14.322], [5.003, 0.127, 13.82], [5.376, 1.445, 15.301], [9.07, 7.81, 18.82], [3.094, 6.027, 17.249], [7.973, 9.531, 18.691]]}, "structure_after_r2SCAN": {"cell_angstrom": [10.5, 10.5, 30.0], "elements": "Si Si O O O O O Si O O Si O O O Si O O O Si O O Si Si O O O O Si O O O O Si O Si O Si O Si O O O O O Si O Si Si Si O O Si Si O O O O O O Si O O O O O Si O Si Si O Si O O O O Hf O Hf Hf Hf O O O O O O Hf Hf Hf O O O Hf Hf Hf O O O O O Hf O O O O Hf Hf O O Hf O Hf O O O Hf Hf O O O Hf Hf O O Hf O Hf Hf O Hf O Hf O O O O O O O O O O O O O O O O O Sn W O O Sn O O O W Sn O O O O Sn O Sn O O O Sn", "tags": "00011101010000001100100100011011000111101101111110000000010110110001011022212212211211211212211211212222111122221212121212111122212211111111222211111111111111111111111111", "positions_angstrom": [[7.484, 8.54, 6.358], [7.099, 0.85, 6.346], [1.597, 6.34, 6.015], [5.92, 2.081, 11.742], [5.638, 4.918, 12.501], [8.35, 9.499, 11.617], [4.735, 9.194, 9.024], [1.549, 7.839, 11.124], [6.748, 2.186, 5.48], [0.0, 0.527, 11.201], [2.865, 2.581, 6.483], [6.34, 3.605, 7.59], [8.898, 7.745, 6.404], [1.711, 3.65, 6.046], [1.023, 4.974, 6.657], [5.766, 0.5, 7.246], [2.062, 5.969, 14.682], [6.725, 7.083, 11.614], [5.43, 6.338, 6.121], [4.28, 2.982, 5.842], [8.228, 4.957, 12.088], [6.027, 9.98, 8.496], [9.657, 0.68, 8.176], [9.96, 2.982, 11.566], [5.428, 6.012, 7.736], [2.886, 7.628, 7.972], [1.308, 4.886, 8.259], [9.043, 7.819, 15.226], [1.686, 6.444, 10.332], [9.919, 5.189, 6.465], [6.58, 0.344, 9.75], [0.347, 5.178, 12.719], [6.574, 5.019, 8.373], [10.076, 2.051, 8.971], [5.82, 3.424, 6.049], [1.724, 2.272, 10.366], [5.476, 0.839, 10.827], [3.514, 1.706, 13.057], [0.904, 6.413, 13.601], [6.456, 7.503, 5.691], [4.093, 1.186, 10.061], [9.975, 5.119, 10.188], [7.07, 8.876, 7.906], [1.702, 7.513, 12.709], [6.784, 5.474, 11.506], [6.546, 4.914, 9.982], [9.731, 4.571, 11.68], [3.167, 9.986, 16.476], [9.661, 9.723, 10.75], [3.097, 2.569, 8.082], [2.08, 8.963, 5.886], [1.762, 10.338, 6.716], [2.645, 7.499, 6.367], [8.332, 1.097, 7.366], [2.472, 10.2, 8.16], [7.482, 9.965, 5.546], [10.321, 6.966, 8.416], [2.627, 8.812, 10.43], [4.007, 6.961, 5.678], [0.596, 5.859, 9.318], [3.498, 0.617, 17.623], [2.395, 1.121, 5.962], [9.37, 9.952, 9.177], [3.761, 3.749, 10.5], [0.201, 0.15, 7.046], [9.241, 6.435, 7.294], [7.943, 5.784, 7.986], [0.169, 1.982, 10.515], [3.154, 8.936, 8.894], [0.059, 8.4, 10.952], [3.163, 2.474, 9.688], [5.884, 4.93, 5.393], [4.981, 4.352, 22.399], [4.983, 7.853, 22.393], [7.508, 0.859, 22.593], [9.9, 8.006, 20.313], [7.505, 7.857, 22.59], [3.724, 0.852, 23.976], [5.084, 0.93, 20.285], [8.974, 4.355, 23.988], [2.254, 7.849, 22.584], [3.739, 5.767, 19.994], [1.41, 4.212, 18.828], [-0.266, 0.865, 22.395], [10.138, 6.966, 14.408], [0.982, 6.025, 20.769], [3.726, 4.35, 23.982], [7.405, 2.813, 18.478], [2.126, 9.669, 19.136], [5.014, 2.604, 24.356], [8.711, 4.373, 17.76], [-0.27, 4.353, 22.405], [8.974, 7.856, 23.977], [5.943, 8.108, 15.973], [-0.058, 4.208, 20.291], [2.575, 2.598, 24.411], [0.791, 9.711, 20.734], [5.025, 6.148, 15.532], [-0.234, 9.607, 24.339], [1.083, 1.034, 18.762], [1.142, 9.603, 22.872], [-0.268, 7.851, 22.395], [2.258, 0.856, 22.586], [2.575, 9.6, 24.397], [9.214, 5.931, 19.778], [-0.444, 0.937, 20.177], [5.109, 4.351, 20.243], [3.63, 3.975, 14.184], [7.824, 6.111, 24.41], [8.978, 0.856, 23.98], [4.985, 0.863, 22.397], [1.138, 2.603, 22.885], [0.873, 7.974, 19.018], [5.014, 9.604, 24.344], [3.902, 2.661, 19.566], [6.39, 6.105, 22.882], [2.412, 2.505, 18.231], [7.506, 4.356, 22.602], [0.88, 2.523, 20.835], [2.576, 6.105, 24.408], [5.134, 7.736, 20.113], [6.393, 9.607, 22.88], [9.034, 2.72, 19.834], [7.008, 9.776, 16.511], [6.876, 8.763, 12.612], [6.224, 2.639, 20.786], [3.723, 7.85, 23.972], [1.138, 6.1, 22.884], [7.827, 9.606, 24.408], [2.106, 6.329, 19.036], [-0.235, 6.107, 24.356], [6.39, 2.606, 22.887], [3.421, 10.445, 20.316], [6.115, 8.129, 18.364], [3.353, 8.036, 19.19], [1.51, 1.91, 16.258], [6.19, 6.118, 20.755], [4.178, 8.755, 16.538], [6.0, 9.533, 20.698], [6.133, 4.267, 18.593], [7.826, 2.605, 24.416], [5.014, 6.104, 24.348], [-0.234, 2.602, 24.359], [2.255, 4.352, 22.599], [0.183, 6.172, 17.359], [6.558, 0.887, 18.844], [5.238, 10.018, 11.816], [1.649, 9.565, 16.965], [7.729, 8.091, 14.319], [7.42, 0.983, 15.406], [3.477, 5.298, 15.658], [9.386, 1.148, 15.189], [8.154, 6.864, 16.327], [3.188, 2.148, 15.092], [6.893, 0.245, 13.679], [3.038, 10.514, 14.931], [3.416, 3.61, 16.626], [9.042, 6.118, 17.86], [4.492, 3.374, 12.295], [8.763, 9.746, 20.338], [7.289, 2.473, 16.602], [9.733, 9.018, 15.969], [9.23, 0.415, 18.138], [0.019, 0.308, 16.53], [5.282, 8.743, 14.162], [4.809, 0.174, 13.714], [5.142, 1.516, 15.192], [8.722, 7.933, 18.596], [2.921, 6.022, 17.172], [7.564, 9.64, 18.557]]}, "run_times": ["melt and quench of 2 cells with the learned potential PET-MAD, 64 runs (170 atoms): 2,104 to 5,144 s each on 4 vCPUs (AMD EPYC, Intel Xeon).", "r²SCAN relaxation, 128 runs (170 atoms): 124 to 938 s each on 16 vCPUs (AMD EPYC, Intel Xeon).", "HSE06 single point, 3 runs (170 atoms): 432 to 1,078 s each on 16 vCPUs (AMD EPYC, Intel Xeon)."]}